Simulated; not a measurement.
{"formula": "Ca4PtZn3", "space_group": "Pmm2", "property": "electron–phonon coupling and superconductivity", "method": {"name": "Harmonic phonons and their coupling to the electrons by linear response in r²SCAN, without spin–orbit coupling, and then the isotropic Eliashberg equations, with an assumed μ* of 0.13, the conventional value (arXiv:cond-mat/9604124), which we take at the phonons' root mean square energy", "program": "dft", "known_error": "In our tests on 39 superconductors it gave 0.3 to 5.5 times the measured transition temperature, and typically 1.3 times, on 20 its λ was typically 1.5 times the value inferred from experiment, and a few metals that hardly superconduct, or don't, got transitions of up to 12 K."}, "notes": ["The mesh of phonons stands for a supercell 11 Å wide. The electrons' smearing of 0.4 eV, with which the phonons were calculated, can hide a weak charge-density wave. For the sums over the Fermi surface, the phonons and their coupling were interpolated onto a much denser mesh.", "Spin–orbit coupling is left out, which may matter with Pt.", "A transition temperature of zero means that none was found down to 0.1 K.", "Our own script gets the gap at 0 K, which is Δ and not 2Δ, from the isotropic transition by Mitrović's fit, the coherence length from that gap, and the penetration depth from λ and the plasma energy, as means over directions for a crystal without defects."], "caution": "Some of these results are doubtful; see the notes after them.", "values": {"electron_phonon_coupling_lambda": 0.4, "lambda_by_the_element_that_moves": {"Ca": 0.14, "Pt": 0.08, "Zn": 0.18}, "three_lowest_branches_share_of_lambda_percent": 25, "most_strongly_coupled_share_of_the_zone_that_gives_half_of_lambda_percent": 44, "superconducting_temperature_K": 0.19, "superconducting_temperature_at_other_mu_star_K": {"0.10": 0.46, "0.16": 0}, "superconducting_temperature_anisotropic_K": 0.24, "superconducting_temperature_by_mcmillans_formula_K": 0.23, "superconducting_temperature_by_allen_and_dynes_formula_K": 0.23, "superconducting_gap_meV": 0.029, "london_penetration_depth_nm": 59, "coherence_length_nm": 2400, "sommerfeld_coefficient_with_phonon_enhancement_mJ_per_K2_per_mol_of_formula_units": 18, "states_of_both_spins_at_fermi_level_per_eV_per_atom": 0.69, "plasma_energy_eV": 4.0, "root_mean_square_fermi_speed_1e6_m_per_s": 0.47, "coupling_weighted_logarithmic_mean_phonon_energy_meV": 11, "coupling_weighted_root_mean_square_phonon_energy_meV": 14, "lambda_times_mean_square_phonon_energy_meV2": 75, "phonon_energy_below_which_half_of_lambda_lies_meV": 12, "highest_phonon_energy_meV": 26}, "structure": {"cell": {"a": 4.176, "b": 4.364, "c": 11.059}, "sites": [["Ca", "1a", 0, 0, 0], ["Ca", "1b", 0, 0.5, 0.3036], ["Ca", "1c", 0.5, 0, 0.5252], ["Ca", "1d", 0.5, 0.5, 0.7981], ["Pt", "1a", 0, 0, 0.7198], ["Zn", "1b", 0, 0.5, 0.5983], ["Zn", "1c", 0.5, 0, 0.2188], ["Zn", "1d", 0.5, 0.5, 0.0938]], "relaxed_in": "r²SCAN", "starting_structure": "a calculated one from the Alexandria database"}, "ground_state": {"method": "r²SCAN", "program": "dft", "energy_above_hull_meV_per_atom": 25, "magnetic_order": "none"}, "notes_on_the_results": {"notes": ["The anisotropic transition temperature is from equations that let the gap vary over the Fermi surface, and follow the density of states away from the Fermi level. At a quarter of that temperature, the middle 90% of the states at the Fermi level have gaps of 0.024 to 0.048 meV, a spread of 69% of their mean. With a transition under 1 K, that spread is unsure, and isn't among the values.", "With an eighth of the points on the mesh for the Fermi surface, λ comes out within 1%, and the transition within 0.1 K. The full mesh's density of states is within 3% of the converged one. The phonons' own mesh wasn't refined. The phonons were calculated directly at none of the wavevectors that would double the primitive cell, so an instability there could be missed."]}, "run_times": {"this_property": ["r²SCAN single point, 2 runs (8 atoms): 8 s (50 k-points) and 50 s (432 k-points) on 4 vCPUs (Intel Xeon).", "r²SCAN relaxation (8 atoms, 196 k-points, 4 steps): 13 s on 16 vCPUs (Intel Xeon).", "r²SCAN DFPT electron–phonon coupling with its ground state, Boltzmann resistivity and Eliashberg equations (8 atoms, 243 k-points, 9-point q-mesh, 4,608-point fine k- and q-mesh): 24 min on 60 vCPUs (Intel Xeon).", "Together these used 24 vCPU-hours."]}}